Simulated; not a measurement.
{"material": "amorphous Sb₂₁Ge₁₆Se₄₀S₂₃", "nominal_atomic_percent": {"Ge": 16.0, "S": 23.0, "Sb": 21.0, "Se": 40.0}, "how_its_cells_were_made": "A learned potential (a NEP) cooled 6 melts of about 100 atoms (starting temperature 1200 K) at 0.7 K/ps, under 0.3 GPa, and another, PET-MAD, annealed them. VASP, in r²SCAN+rVV10 without spin, then relaxed each glass's atoms and volume at 0 K. The melts were cooled under a load, which was chosen to bring six trial glasses near their measured densities. So fast a quench leaves more disorder than a real glass has, and the composition may really crystallise or unmix.", "cell": "Number 3 of 6. One cell's values scatter about the glass's.", "atoms_in_the_cell": {"Ge": 16, "S": 22, "Sb": 20, "Se": 39}, "structure": {"method": "A learned potential's quench, last relaxed in r²SCAN+rVV10 by our DFT code.", "cubic_cell_side_angstrom": 14.201, "positions_angstrom": {"Ge": [[13.17, 5.35, 2.74], [12.22, 14.06, 6.1], [11.93, 8.38, 1.42], [6.33, 9.87, 3.68], [10.15, 5.68, 9.21], [2.69, 13.63, 0.98], [11.97, 5.79, 6.05], [11.15, 6.41, 0.15], [2.63, 4.21, 6.51], [2.14, 11.77, 12.24], [13.7, 3.85, 13.65], [10.88, 11.69, 0.23], [7.97, 0.44, 12.52], [11.5, 1.08, 12.7], [8.76, 8.86, 0.79], [4.33, 7.27, 5.46]], "S": [[7.1, 13.48, 0.04], [6.4, 6.57, 5.16], [10.08, 8.92, 2.56], [12.03, 1.88, 10.71], [6.22, 7.39, 10.95], [4.65, 10.41, 9.67], [12.42, 1.05, 4.22], [8.77, 13.51, 10.79], [3.88, 7.73, 7.57], [13.35, 4.46, 4.78], [0.96, 3.69, 11.97], [11.1, 7.52, 10.09], [4.57, 4.27, 7.61], [13.63, 0.3, 7.76], [6.37, 1.35, 8.27], [5.16, 1.53, 3.05], [3.93, 13.08, 12.0], [6.23, 1.42, 11.6], [11.26, 4.78, 1.71], [9.28, 10.46, 13.48], [13.01, 1.8, 0.02], [2.49, 9.69, 12.9]], "Sb": [[3.05, 8.18, 11.01], [3.9, 10.68, 7.23], [9.63, 3.63, 4.21], [5.88, 2.74, 0.98], [5.6, 11.74, 13.34], [12.74, 13.17, 2.94], [6.0, 4.18, 4.54], [2.77, 2.21, 3.24], [3.26, 4.38, 9.74], [13.4, 10.08, 10.76], [8.53, 11.84, 5.31], [6.39, 13.77, 9.9], [10.14, 9.01, 8.38], [1.65, 1.35, 11.98], [5.48, 14.17, 6.43], [1.05, 7.86, 7.29], [11.75, 13.97, 9.31], [5.08, 6.35, 13.73], [6.48, 8.85, 8.93], [6.86, 5.15, 10.03]], "Se": [[2.62, 6.45, 12.95], [10.18, 0.25, 7.25], [12.52, 11.88, 5.18], [12.61, 7.99, 6.51], [7.97, 9.28, 5.26], [6.92, 12.17, 7.33], [11.65, 4.34, 7.92], [1.93, 13.96, 3.2], [10.24, 12.98, 2.07], [12.39, 5.51, 12.54], [4.44, 4.81, 1.61], [8.32, 6.43, 7.95], [3.18, 1.6, 0.06], [10.0, 6.14, 4.82], [3.18, 1.78, 9.98], [4.22, 11.85, 1.32], [0.95, 11.94, 10.22], [5.81, 4.26, 12.49], [7.72, 4.43, 2.54], [0.72, 4.46, 1.39], [7.85, 3.03, 5.96], [0.52, 7.85, 10.01], [2.37, 1.97, 5.81], [13.59, 7.68, 2.91], [6.63, 12.22, 3.55], [0.85, 12.78, 13.99], [1.3, 10.4, 6.98], [2.6, 5.78, 4.69], [1.09, 4.6, 8.26], [9.18, 4.42, 10.94], [12.87, 10.35, 0.54], [6.49, 8.91, 1.48], [12.17, 10.76, 8.64], [8.92, 6.83, 13.72], [11.77, 12.9, 12.56], [9.49, 1.85, 13.68], [3.34, 13.24, 7.56], [8.45, 10.22, 9.94], [4.05, 9.2, 4.05]]}}, "density": {"method": "The volume that VASP's r²SCAN+rVV10 gave after the learned potential's quench.", "known_error": "It was about 4% under the measured density in 32 chalcogenide glasses and films.", "g_per_cm3": 4.28}, "thermal_conductivity": {"method": "Calculated by the harmonic theory of Allen and Feldman, in r²SCAN+rVV10 without spin, by our plane-wave PAW DFT code. That relaxed the cell's atoms again at its volume, to 0.003 eV/Å, and found its force constants by perturbation theory, at 300 eV and Γ. They were interpolated to 4×4×4 wavevectors, with the long-ranged forces of the Born charges. A mode's diffusivity sums its couplings to the others by the heat flux, and we gave that sum's delta function a Gaussian's standard deviation of 0.44 meV, which is four spacings of the lower half of the modes. The modes have Bose–Einstein statistics, and the structure is frozen at every temperature. Anharmonicity, the long free paths of sound waves, any electrons' heat and a film's interfaces are left out.", "known_error": "It usually reads low, and it failed its check on changes. For about 35 chalcogenide glasses and films at room temperature, it gave a median of about 0.75 of the measured value, and 0.6 to 1.15 for eight in ten. Most bulk selenides read about 0.7, as did Ge₂Sb₂Te₅, the best-measured film, while one laboratory's films and two Te-rich glasses mostly read high. It followed the changes among bulk Ge–Ga–Se glasses, but among like tellurides it did worse than assuming none. Other temperatures are unchecked, and many such glasses soften or crystallise below 600 K.", "at_300_k_w_per_m_k": 0.163, "along_x_y_and_z_at_300_k_w_per_m_k": [0.147, 0.163, 0.179], "by_temperature_w_per_m_k": {"100 K": 0.143, "150 K": 0.154, "200 K": 0.159, "250 K": 0.162, "300 K": 0.163, "400 K": 0.165, "500 K": 0.165, "600 K": 0.166}}, "dielectric_response": {"method": "Perturbation theory in r²SCAN+rVV10 by our DFT code, on one shifted k-point, with the ions' part from the harmonic modes at Γ. One soft mode can dominate that part in a cell.", "known_error": "These weren't checked against measurements, and defect levels in a quenched cell's gap can inflate them. In 99 chalcogenide cells the electronic constant was a median 6% above that of a method in VASP, and the static one 9%. In this cell, the program warned that the k-points may be too few for this response.", "electronic_dielectric_constant": 7.34, "static_dielectric_constant": 14.0, "mean_born_charges_e": {"Ge": 2.55, "S": -1.78, "Sb": 2.89, "Se": -1.52}}, "run_times": ["r²SCAN+rVV10 relaxation, perturbation theory with a field and Allen–Feldman sums in our DFT code (97 atoms): 913 s on 16 vCPUs (AMD EPYC)."]}